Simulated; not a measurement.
{"formula": "Na3OsH7", "space_group": "P4_2/mnm", "property": "Mössbauer parameters", "of": {"nucleus": "189Os"}, "method": {"name": "r²SCAN", "program": "dft", "known_error": "These runs use's own PAW data, which differ from the ground state's."}, "notes": ["The parameters are for atoms at rest. Velocities are for the γ ray of 36.2 keV. The coupling is eQVzz, for the ground level's tabulated quadrupole moment Q of +860 mb (Stone, IAEA, INDC(NDS)-0833, 2021).", "The isomer shift is against a source of ¹⁸⁹Ir, from the density at the nucleus by a straight line that is fitted to the measured shifts of 5 sites. So few sites, none of them in an alloy, make the known error itself unsure, and three of them are complex ions, which we calculated in salts of our own choice. We haven't compared this nucleus's calculated couplings with measured ones.", "Spin–orbit coupling is left out, which can move the gradients at and beside Os. In our tests it moved some heavy elements' by next to nothing, and Bi's in Bi₂Se₃ by over half.", "The remaining notes are on the crystal's structure and ground state.", "The gap in r²SCAN is typically 20 to 30% too narrow, by our tests.", "With spin–orbit coupling a gap in r²SCAN is usually too narrow, so it needn't be nearer the real one than the gap without."], "values": {"sites": {"Os": {"isomer_shift_mm_per_s": 0.01, "quadrupole_coupling_mm_per_s": -7.92, "Vzz_1e21_V_per_m2": -11.1, "asymmetry": 0.64, "Vzz_axis": "at right angles to c (towards a neighbouring H)"}}}, "structure": {"cell": {"a": 9.504, "c": 5.251}, "sites": [["Na", "4f", 0.117, 0.117, 0], ["Na", "8i", 0.2003, 0.4669, 0], ["Os", "4g", 0.2014, 0.7986, 0], ["H", "4g", 0.3256, 0.6744, 0], ["H", "8i", 0.0684, 0.675, 0], ["H", "8j", 0.2586, 0.2586, 0.2029], ["H", "8j", 0.3972, 0.3972, 0.3033]], "relaxed_in": "r²SCAN", "starting_structure": "a calculated one from the Materials Project"}, "ground_state": {"method": "r²SCAN", "program": "dft", "energy_above_hull_meV_per_atom": 0, "magnetic_order": "none"}, "notes_on_the_results": {"notes": ["By Löwdin's projections in the DFT code, Os's d orbitals hold 7.30 electrons, and dxy + dx²−y² − (dxz + dyz)/2 − dz² is −0.58, with z along the axis of Vzz. These counts move charge from anions to cations, so they compare only between sites with like neighbours, and to about 0.03 electron. A positive imbalance makes Vzz more positive, but uneven p orbitals, which aren't counted, often outweigh it."]}, "run_times": {"this_property": ["r²SCAN single point with electric field gradients (44 atoms, 80 k-points): 43 s on 4 vCPUs (Intel Xeon).", "r²SCAN single point (44 atoms, 80 k-points): 10 s on 16 vCPUs (AMD EPYC).", "Together these used 5.5 vCPU-minutes."]}}